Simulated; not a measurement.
{"material": "Al0.75Sc0.25N with Y on 16.7% of the cation sites, as a (0001) film at +1% biaxial strain", "series": ["Wurtzites with 8 Y on cation sites, in a cell of 48 formula units, as a film at +1% strain: the host changes", "Al0.75Sc0.25N with 8 X on cation sites, in a cell of 48 formula units, as a film at +1% strain: the element X changes", "Al0.75Sc0.25N with n Y on cation sites, in a cell of 48 formula units, as a film at +1% strain: the number n changes", "Al0.75Sc0.25N with 8 Y on cation sites, in a cell of 48 formula units, as a film: the strain changes"], "method": "Plane-wave PAW DFT in our DFT code, with static nuclei, in a neutral periodic cell of 48 formula units, Al28Sc12Y8N48. Structures were searched with the learned potential PET-MAD, which also proposed the steps, and relaxed on r²SCAN+rVV10's forces at the k-point (¼, ¼, ¼). Values in r²SCAN, PBEsol and LDA are each relaxed again in that functional, on its own lattice, and HSE06's are single points on the r²SCAN+rVV10 structures. Energies, gaps and charges are taken on four k-points that include Γ, after a search for lower electronic states, which also tries spin in the main method, and in the others if the gap is narrow. A gap is between the last filled and the first empty level there, a defect's included. The smooth cutoff is centred at 570 eV, or 510 eV in HSE06. The film is a bulk cell with no surfaces, whose plane is held at this strain from the same composition's stress-free wurtzite phase (positive is tensile). Its height is free. The cations are in one fixed quasi-random arrangement. Coordinations are Hoppe's effective ones, with their weighted bond lengths. The dopants' and vacancies' sites aren't searched again in the reversed state, so it can differ in energy. Uniform reversal is a climbing elastic band on which the columns of atoms along c are held in step. The atoms are otherwise free. A barrier is its top over the starting state. That top wasn't tested for a second unstable direction, so a lower way may lie beside it. The polarisation is half the charge that a reversal moves along c, by Berry phases. Those phases, and the images' and the reversed state's energies, are at (¼, ¼, ¼). The steepest slope is the field along c at which the band's own path would run downhill throughout. Nothing is relaxed in a field, so it only estimates the intrinsic coercive field. Real films switch by nuclei and moving walls, at lower fields. The free path holds no atoms, and its barrier depends on the cell's size. It was searched with PET-MAD, on which its way between the saddles rests. The other methods have only the saddle that is highest in the main one.", "known_errors": ["The checks against measurements give mean differences, for r²SCAN+rVV10 unless another method is named. Our marks were set beforehand. A value's is in brackets, and changes between compositions or stresses have to be within 50% of their size, with 80% going the right way.", "The polarisation, against the remanent one of AlScN, AlBN, AlYN, AlGdN, GaScN and ZnMgO films: 7% off on 15 values (mark 10%); the changes are 37% off; 6 of 6 go the right way. This met our marks.", "The steepest slope of a uniform reversal's energy against its polarisation, in stress-free cells, against alloy films' coercive fields: 4.0 times as large on 9 values (mark 50%). This missed our marks. In clamped AlScN it's 6 times. Films switch by nuclei and moving walls.", "That slope's relative changes, against those of coercive fields: the changes are 39% off; 12 of 14 go the right way. This met our marks.", "Barriers have no measured values. Other dopants weren't checked, nor the effects of vacancies.", "VASP's r²SCAN+rVV10 differs by 1% on 6 barriers (of 228 meV per formula unit on average).", "In undoped crystals, on 24 barriers (of 409 meV per formula unit on average), the differences from the RPA are 3% for r²SCAN+rVV10, 4% for r²SCAN, 8% for PBEsol, 4% for LDA and 2% for HSE06.", "The free path is searched twice, the second time harder, and the lower sound one is kept. ", "Our DFT code warns that the Berry phases' mesh is coarse, but 2×2×4 k-points changed 7 polarisations by 0.2% at most.", "Another quasi-random arrangement of the dopants changed 12 uniform barriers by 4% on average, and 19 meV per formula unit at most."], "starting_state": {"r²SCAN+rVV10": {"a_A": 3.385, "c_A": 4.991, "c_over_a": 1.474, "mean_u": 0.4064, "least_and_most_buckling_of_a_column_A": [0.23, 0.63], "volume_per_cation_site_A3": 24.76, "by_element": {"Al": {"coordination": 3.9, "bond_A": 1.923, "bader_charge_e": 2.48}, "Y": {"coordination": 4.1, "bond_A": 2.229, "bader_charge_e": 1.97}, "Sc": {"coordination": 4.0, "bond_A": 2.106, "bader_charge_e": 1.89}, "N": {"coordination": 3.6, "bond_A": 1.98, "bader_charge_e": -2.25}}, "mean_stress_in_the_plane_GPa": 2.3}, "gap_eV": {"r²SCAN+rVV10": 3.25, "HSE06": 4.09}}, "uniform_reversal": {"by the layered hexagonal structure": {"motion": "Each buckled layer flattens, and buckles the other way.", "barrier_meV_per_formula_unit": {"r²SCAN+rVV10": 184.8, "r²SCAN": 194.6, "PBEsol": 142.3, "LDA": 137.7, "HSE06": 181.1}, "polarisation_uC_per_cm2": {"r²SCAN+rVV10": 93.1, "r²SCAN": 94.2, "PBEsol": 89.9, "LDA": 89.5}, "steepest_slope_as_a_field_there_and_back_MV_per_cm": {"r²SCAN+rVV10": [18.7, 19.4], "r²SCAN": [19.3, 20.0], "PBEsol": [15.1, 15.7], "LDA": [15.3, 15.8]}, "reversed_state's_energy_meV_per_formula_unit": {"r²SCAN+rVV10": -0.7, "r²SCAN": -1.1, "PBEsol": -0.2, "LDA": 0.3}, "r²SCAN+rVV10": {"anions'_mean_travel_against_the_cations_A": 0.94, "effective_charge_of_an_anion_over_that_travel_e": -3.06, "images": {"charge_switched_uC_per_cm2": [0.0, 5.9, 14.3, 27.8, 46.9, 69.6, 94.0, 118.1, 140.4, 159.0, 172.0, 180.4, 186.2], "energy_meV_per_formula_unit": [0.0, 7.2, 29.2, 67.8, 119.3, 165.5, 184.2, 165.5, 119.5, 67.9, 29.0, 6.7, -0.7], "largest_force_left_eV_per_A": 0.06}}, "top": {"r²SCAN+rVV10": {"a_A": 3.385, "c_A": 4.603, "c_over_a": 1.36, "mean_u": 0.5012, "least_and_most_buckling_of_a_column_A": [-0.03, 0.02], "volume_per_cation_site_A3": 22.84, "by_element": {"Al": {"coordination": 3.6, "bond_A": 1.896, "bader_charge_e": 2.5}, "Y": {"coordination": 4.5, "bond_A": 2.202, "bader_charge_e": 1.94}, "Sc": {"coordination": 4.4, "bond_A": 2.081, "bader_charge_e": 1.86}, "N": {"coordination": 3.6, "bond_A": 1.963, "bader_charge_e": -2.25}}, "mean_stress_in_the_plane_GPa": -14.7}, "gap_eV": {"r²SCAN+rVV10": 1.67, "HSE06": 2.37}}}}, "lowest_free_path_found": {"search": "PET-MAD relaxed 10 paths, towards 1 reversed state. The one that was kept, by its r²SCAN+rVV10 top, began as the route by the layered hexagonal structure, taken by single columns. It has 18 high summits in PET-MAD, of which r²SCAN+rVV10 refined 2.", "barrier_meV_per_formula_unit": {"r²SCAN+rVV10": 43.0, "r²SCAN": 41.8, "PBEsol": 38.9, "LDA": 39.6, "HSE06": 40.3}, "r²SCAN+rVV10": {"barrier_eV_per_cell": 2.06, "barrier_over_the_lowest_uniform_one": 0.23, "columns_at_the_top": {"under a fifth of the way": 7, "on their way": 2, "over four fifths of the way": 15}}, "top": {"r²SCAN+rVV10": {"a_A": 3.385, "c_A": 4.996, "c_over_a": 1.476, "mean_u": 0.5303, "least_and_most_buckling_of_a_column_A": [-0.65, 0.61], "volume_per_cation_site_A3": 24.79, "by_element": {"Al": {"coordination": 3.9, "bond_A": 1.916, "bader_charge_e": 2.48}, "Y": {"coordination": 4.2, "bond_A": 2.236, "bader_charge_e": 1.98}, "Sc": {"coordination": 4.0, "bond_A": 2.099, "bader_charge_e": 1.88}, "N": {"coordination": 3.5, "bond_A": 1.972, "bader_charge_e": -2.25}}, "mean_stress_in_the_plane_GPa": 0.5}, "gap_eV": {"r²SCAN+rVV10": 2.97, "HSE06": 3.75}}}, "changes": {"from": "Al0.75Sc0.25N with Y on 16.7% of the cation sites, as a (0001) film at 0% biaxial strain", "the barrier to uniform reversal by the layered hexagonal structure, in meV per formula unit": {"r²SCAN+rVV10": -52.1, "r²SCAN": -51.8, "PBEsol": -49.4, "LDA": -50.1, "HSE06": -51.5, "methods_agree_on_the_sign": "yes"}, "the barrier on the lowest free path found, in meV per formula unit": {"r²SCAN+rVV10": -6.7, "r²SCAN": -5.4, "PBEsol": -8.4, "LDA": -9.9, "HSE06": -5.6, "methods_agree_on_the_sign": "yes"}, "the polarisation that reverses by the layered hexagonal structure, in μC/cm²": {"r²SCAN+rVV10": -6.9, "r²SCAN": -6.6, "PBEsol": -7.7, "LDA": -8.1, "methods_agree_on_the_sign": "yes"}}, "r²SCAN+rVV10_structure_at_the_top_by_the_layered_hexagonal_structure": {"cell_A": [[10.155, 0.0, 0.0], [0.0, 11.726, 0.0], [0.0, 0.0, 9.206]], "fractional_positions": {"Al": "0.9986 0.0028 0.9894; 0.1622 0.2482 0.9817; 0.0036 0.1602 0.2182; 0.1770 0.4102 0.2190; 0.9984 0.0016 0.4642; 0.9977 0.1519 0.7337; 0.0061 0.4982 0.9873; 0.1631 0.9254 0.2244; 0.0065 0.5037 0.4670; 0.1612 0.7577 0.4775; 0.9965 0.6793 0.7320; 0.1571 0.9213 0.7280; 0.3377 0.1668 0.2210; 0.4987 0.4074 0.2314; 0.5107 0.2494 0.4713; 0.3349 0.5012 0.9811; 0.4932 0.7540 0.9833; 0.4962 0.9228 0.2143; 0.4877 0.7480 0.4688; 0.4955 0.9216 0.7406; 0.8477 0.2412 0.9931; 0.6692 0.1681 0.2120; 0.8369 0.2449 0.4577; 0.6756 0.1602 0.7441; 0.8296 0.7586 0.9783; 0.8320 0.9270 0.2211; 0.6666 0.4902 0.4656; 0.8400 0.9260 0.7362", "Y": "0.1665 0.2441 0.4705; 0.1682 0.4209 0.7345; 0.9963 0.6705 0.2242; 0.6609 0.0117 0.4774; 0.8496 0.4000 0.7210; 0.6733 0.4962 0.9816; 0.8273 0.7541 0.4815; 0.6594 0.6721 0.7281", "Sc": "0.1579 0.7550 0.9707; 0.3236 0.0002 0.9801; 0.5010 0.2485 0.9813; 0.3318 0.9906 0.4737; 0.3356 0.1615 0.7299; 0.5044 0.4062 0.7154; 0.3285 0.6697 0.2223; 0.3392 0.5053 0.4679; 0.3251 0.6782 0.7244; 0.6700 0.9973 0.9803; 0.8441 0.4056 0.2291; 0.6530 0.6713 0.2261", "N": "0.9996 0.0002 0.2220; 0.1714 0.2457 0.2176; 0.9842 0.1561 0.4614; 0.1623 0.4270 0.4696; 0.0004 0.9985 0.7328; 0.1500 0.2343 0.7354; 0.0055 0.1622 0.9929; 0.1719 0.4172 0.9862; 0.0198 0.4876 0.2225; 0.1706 0.7706 0.2218; 0.0139 0.6625 0.4809; 0.1497 0.9158 0.4725; 0.0013 0.5267 0.7329; 0.1493 0.7647 0.7307; 0.9812 0.6613 0.9763; 0.1512 0.9243 0.9809; 0.3302 0.0050 0.2252; 0.5012 0.2454 0.2202; 0.3610 0.1634 0.4766; 0.5094 0.4061 0.4706; 0.3270 0.9881 0.7285; 0.5178 0.2335 0.7328; 0.3219 0.1727 0.9757; 0.4839 0.4169 0.9775; 0.3390 0.4880 0.2294; 0.4902 0.7661 0.2170; 0.3228 0.6823 0.4737; 0.4948 0.8998 0.4727; 0.3492 0.5097 0.7210; 0.4865 0.7696 0.7368; 0.3365 0.6620 0.9789; 0.4947 0.9119 0.9834; 0.6622 0.0047 0.2205; 0.8390 0.2331 0.2228; 0.6728 0.1926 0.4666; 0.8441 0.4150 0.4659; 0.6654 0.9976 0.7382; 0.8387 0.2166 0.7299; 0.6845 0.1721 0.9891; 0.8623 0.3992 0.9827; 0.6605 0.4880 0.2315; 0.8159 0.7703 0.2234; 0.6356 0.6515 0.4672; 0.8453 0.9302 0.4745; 0.6705 0.4900 0.7187; 0.8452 0.7687 0.7374; 0.6622 0.6857 0.9819; 0.8460 0.9172 0.9840"}}, "run_times": ["one route's r²SCAN+rVV10 relaxations and elastic bands in our DFT code, with starts and steps from PET-MAD (96 atoms): 778 s on 8 vCPUs (AMD EPYC).", "a search for paths with PET-MAD, and its r²SCAN+rVV10 saddles in our DFT code, 2 runs (96 atoms): 2,536 to 9,901 s each on 16 vCPUs (Intel Xeon).", "r²SCAN+rVV10 single points in our DFT code, with a search for lower electronic states and Bader charges (96 atoms): 1,034 s on 8 vCPUs (Intel Xeon).", "the phases, bands and saddle relaxed again in r²SCAN, in our DFT code, with steps from PET-MAD (96 atoms): 1,424 s on 8 vCPUs (Intel Xeon).", "r²SCAN single points in our DFT code, with a search for lower electronic states (96 atoms): 524 s on 8 vCPUs (Intel Xeon).", "the phases, bands and saddle relaxed again in PBEsol, in our DFT code, with steps from PET-MAD (96 atoms): 1,504 s on 8 vCPUs (Intel Xeon).", "PBEsol single points in our DFT code, with a search for lower electronic states (96 atoms): 129 s on 8 vCPUs (Intel Xeon).", "the phases, bands and saddle relaxed again in LDA, in our DFT code, with steps from PET-MAD (96 atoms): 1,025 s on 8 vCPUs (Intel Xeon).", "LDA single points in our DFT code, with a search for lower electronic states (96 atoms): 180 s on 8 vCPUs (Intel Xeon).", "HSE06 single points in our DFT code, with a search for lower electronic states (96 atoms): 27 s on one H100.", "r²SCAN+rVV10 single points in our DFT code, with a search for lower electronic states and Berry phases (96 atoms): 835 s on 8 vCPUs (Intel Xeon).", "r²SCAN single points in our DFT code, with a search for lower electronic states and Berry phases (96 atoms): 1,158 s on 8 vCPUs (Intel Xeon).", "PBEsol single points in our DFT code, with a search for lower electronic states and Berry phases (96 atoms): 308 s on 8 vCPUs (Intel Xeon).", "LDA single points in our DFT code, with a search for lower electronic states and Berry phases (96 atoms): 216 s on 8 vCPUs (Intel Xeon)."]}